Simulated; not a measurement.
{"property": "energy of a planar fault", "host": "BN", "host_structure": "zinc-blende", "fault": "shifted antiphase boundary on (1 1 0)", "series": ["The shifted antiphase boundary on (1 1 0) in zinc-blende crystals", "Planar faults in zinc-blende BN"], "definition": "The energy is the excess over the perfect crystal, for each unit of the fault's area. The two elements change places across the boundary, and one side is shifted by 1/4[1 -1 2], so that as built no like atoms bond. As it relaxed, its two sides moved 0.3 Å sideways from the ideal structure's.", "method": "r²SCAN, with plane waves and PAW, in a periodic cell of 92 atoms with no vacuum, and two boundaries in its 59 Å. The learned potential PET-MAD relaxed 4 shaken starts, and 4 in cells doubled in the plane. r²SCAN relaxed the ideal structure, the potential's lowest and a shake of the best, with the atoms and the cell's third vector free. No atom was added or removed. The plane waves faded out smoothly about a cutoff of 510 eV, with Gaussian smearing of 0.01 eV, and energies are taken to zero width. It was relaxed on 11×8×1 k-points, and its energy is on 18×13×1. The DFT code's search for lower electronic states ran on each final structure, and included magnetic ones. HSE06, PBEsol and LDA repeated it as single points on r²SCAN's structures, at 480, 480 and 480 eV. The structures were scaled by 0.999 for PBEsol and 0.992 for LDA, which brings the pure host to that functional's own volume. HSE06 took the coarser mesh, and its energies add r²SCAN's change from that to the finer one. TASK gave band edges alone. There is no spin–orbit coupling, and no vibration or temperature. Neighbours are listed out to 1.91 Å, or to 1.22 times the nearest one's distance if that is more.", "known_errors": "Boundaries of this sort haven't been checked against measurements. Cells half as long again moved 14 faults' energies by 1.2 mJ/m² (0.5%) on average, and at most by 9 (2.5%). A search with about three times the starts changed none of 19 boundaries drawn at random.", "fault_energy_mJ_per_m2": {"r2SCAN": 3022, "HSE06": 2969, "PBEsol": 2970, "LDA": 3130}, "agreement": "The methods agree on the sign. They span 161, or 5% of their mean size.", "band_edges": {"about": "These are one-electron levels of the repeated cell, with no exciton. Each shift is from the perfect crystal's edge, aligned by the atoms' potentials midway between faults, and a narrowing over the gap means that the bands overlap. r²SCAN looked for the edges at the crystal's valleys and along lines of the plane's zone, and the other functionals took its best k-points, which are in the cell's first two reciprocal vectors. A share is a level's within 4 Å of a fault's middle, where 26% of the atoms lie. A level that the fault binds weakly or repels depends on the faults' spacing. A shift away from the gap comes from the repetition, and a lone fault has none. Against 12 measured falls of an exciton's energy at stacking faults, HSE06's narrowing had a median error of 23% (0.03 eV). It was within 15% for six of seven faults in 4H-SiC and 78% too large for the (4,1) fault, and 31 to 52% too small in GaN, ZnO and GaAs. Other boundaries' levels weren't checked. Cells half as long again moved five narrowings by 0.02 eV (14%) on average, and more than doubled 3C-SiC's, which is polar.", "HSE06": {"perfect_gap_eV": 5.789, "narrowing_eV": 0.077, "last_filled_level": {"shift_eV": 0.014, "share_near_a_fault": 0.56, "k_in_the_plane": [0.0, 0.0]}, "first_empty_level": {"shift_eV": -0.063, "share_near_a_fault": 0.38, "k_in_the_plane": [0.0, 0.0]}}, "r2SCAN": {"perfect_gap_eV": 4.996, "narrowing_eV": 0.091, "last_filled_level": {"shift_eV": 0.019, "share_near_a_fault": 0.62, "k_in_the_plane": [0.0, 0.0]}, "first_empty_level": {"shift_eV": -0.073, "share_near_a_fault": 0.4, "k_in_the_plane": [0.0, 0.0]}}, "TASK": {"perfect_gap_eV": 5.441, "narrowing_eV": 0.08, "last_filled_level": {"shift_eV": 0.024, "share_near_a_fault": 0.66, "k_in_the_plane": [0.0, 0.0]}, "first_empty_level": {"shift_eV": -0.057, "share_near_a_fault": 0.37, "k_in_the_plane": [0.0, 0.0]}}, "agreement_on_the_narrowing": "The methods agree on the sign. They span 0.014, or 17% of their mean size."}, "at_the_fault_r2SCAN": {"energy_for_each_cell_of_the_plane_meV": 1737.6, "area_of_that_cell_ang2": 9.21, "on_the_coarser_mesh_mJ_per_m2": 3022, "expansion_along_the_normal_ang": 0.163, "nearest_inequivalent_atoms": [{"element": "B", "height_ang": -4.55, "neighbours_ang": "4 N at 1.563", "bader_charge_e": 2.26}, {"element": "N", "height_ang": -4.55, "neighbours_ang": "4 B at 1.563", "bader_charge_e": -2.26}, {"element": "B", "height_ang": -3.28, "neighbours_ang": "3 N at 1.561, 1 N at 1.576", "bader_charge_e": 2.26}, {"element": "N", "height_ang": -3.27, "neighbours_ang": "3 B at 1.561, 1 B at 1.581", "bader_charge_e": -2.26}, {"element": "N", "height_ang": -2.0, "neighbours_ang": "1 B at 1.523, 2 B at 1.548, 1 B at 1.576", "bader_charge_e": -2.29}, {"element": "B", "height_ang": -1.98, "neighbours_ang": "1 N at 1.522, 2 N at 1.548, 1 N at 1.581", "bader_charge_e": 2.28}, {"element": "B", "height_ang": -0.8, "neighbours_ang": "1 N at 1.523, 2 N at 1.541, 1 N at 1.598", "bader_charge_e": 2.28}, {"element": "N", "height_ang": -0.78, "neighbours_ang": "1 B at 1.522, 2 B at 1.541, 1 B at 1.598", "bader_charge_e": -2.28}]}, "starts_on_the_coarser_mesh_r2SCAN": [{"start": "the ideal structure", "atoms": 92, "energy_mJ_per_m2": 3022, "sideways_move_from_the_ideal_ang": 0.26, "ended": "as the one given"}, {"start": "the potential's lowest", "atoms": 92, "energy_mJ_per_m2": 3022, "sideways_move_from_the_ideal_ang": 0.25}, {"start": "a shake of the best", "atoms": 92, "energy_mJ_per_m2": 3022, "sideways_move_from_the_ideal_ang": 0.25}], "perfect_crystal_r2SCAN": {"space_group": "F-43m (216)", "unstrained_cell_to_which_the_indices_refer": {"a_ang": 3.61, "b_ang": 3.61, "c_ang": 3.61, "alpha": 90.0, "beta": 90.0, "gamma": 90.0}, "bulk_modulus_at_fixed_shape_and_sites_GPa": 391, "unstrained_gap_eV": 5.0, "atoms": [{"element": "B", "neighbours_ang": "4 N at 1.563", "bader_charge_e": 2.26}, {"element": "N", "neighbours_ang": "4 B at 1.563", "bader_charge_e": -2.26}]}, "structure_r2SCAN": {"space_group": "Pmmn (59)", "cell_ang": [[2.552, 0.0, 0.0], [0.0, 3.61, 0.0], [0.0, 0.0, 59.033]], "atoms_ang": ["B 1.276 1.933 0.471", "N 0.000 2.835 0.471", "B 0.000 0.128 1.747", "N 1.276 1.030 1.747", "B 1.276 1.932 3.024", "N 0.000 2.835 3.024", "B 0.000 0.127 4.300", "N 1.276 1.030 4.300", "B 1.276 1.932 5.576", "N 0.000 2.835 5.576", "B 0.000 0.127 6.852", "N 1.276 1.030 6.852", "B 1.276 1.933 8.128", "N 0.000 2.835 8.128", "B 0.000 0.127 9.406", "N 1.276 1.030 9.405", "B 1.276 1.936 10.677", "N 0.000 2.835 10.681", "B 0.000 0.141 11.970", "N 1.276 1.017 11.957", "B 1.276 1.958 13.154", "N 0.000 2.820 13.176", "N 1.276 1.692 14.730", "B 0.000 2.554 14.752", "N 0.000 -0.115 15.949", "B 1.276 0.762 15.936", "N 1.276 1.677 17.225", "B 0.000 2.576 17.229", "N 0.000 -0.127 18.501", "B 1.276 0.775 18.500", "N 1.276 1.677 19.778", "B 0.000 2.579 19.778", "N 0.000 -0.127 21.054", "B 1.276 0.775 21.054", "N 1.276 1.677 22.330", "B 0.000 2.580 22.330", "N 0.000 -0.127 23.606", "B 1.276 0.775 23.606", "N 1.276 1.677 24.883", "B 0.000 2.580 24.883", "N 0.000 -0.128 26.159", "B 1.276 0.775 26.159", "N 1.276 1.677 27.435", "B 0.000 2.579 27.435", "N 0.000 -0.128 28.711", "B 1.276 0.775 28.711", "N 1.276 1.677 29.988", "B 0.000 2.579 29.987", "N 0.000 -0.128 31.264", "B 1.276 0.775 31.264", "N 1.276 1.677 32.540", "B 0.000 2.580 32.540", "N 0.000 -0.127 33.816", "B 1.276 0.775 33.816", "N 1.276 1.677 35.092", "B 0.000 2.580 35.092", "N 0.000 -0.127 36.369", "B 1.276 0.775 36.369", "N 1.276 1.677 37.645", "B 0.000 2.579 37.645", "N 0.000 -0.127 38.921", "B 1.276 0.775 38.922", "N 1.276 1.677 40.198", "B 0.000 2.576 40.193", "N 0.000 -0.115 41.473", "B 1.276 0.762 41.487", "N 1.276 1.692 42.692", "B 0.000 2.554 42.671", "B 1.276 1.958 44.268", "N 0.000 2.820 44.247", "B 0.000 0.141 45.452", "N 1.276 1.017 45.466", "B 1.276 1.936 46.746", "N 0.000 2.835 46.741", "B 0.000 0.127 48.017", "N 1.276 1.030 48.018", "B 1.276 1.933 49.294", "N 0.000 2.835 49.294", "B 0.000 0.127 50.570", "N 1.276 1.030 50.570", "B 1.276 1.932 51.847", "N 0.000 2.835 51.847", "B 0.000 0.127 53.123", "N 1.276 1.030 53.123", "B 1.276 1.932 54.399", "N 0.000 2.835 54.399", "B 0.000 0.128 55.675", "N 1.276 1.030 55.675", "B 1.276 1.933 56.952", "N 0.000 2.835 56.951", "B 0.000 0.128 58.228", "N 1.276 1.030 58.228"]}, "run_times": ["r²SCAN relaxation of the perfect crystal, in the DFT code (2 atoms): 6 s on 8 vCPUs (AMD EPYC).", "a search of a boundary's structures on the learned potential PET-MAD (92 atoms): 105 s on 16 vCPUs (AMD EPYC).", "r²SCAN relaxation of a fault, with single points of it and of the perfect crystal, in the DFT code (92 atoms): 3,194 s on 16 vCPUs (Intel Xeon).", "HSE06 single points on r²SCAN's structures, in the DFT code (92 atoms): 1,038 s on 32 vCPUs (AMD EPYC 9755).", "PBEsol search for the perfect crystal's volume, in the DFT code (2 atoms): 4 s on 8 vCPUs (AMD EPYC).", "PBEsol single points on r²SCAN's structures, in the DFT code, 2 runs (92 atoms): 107 to 192 s each on 16 vCPUs (Intel Xeon).", "LDA search for the perfect crystal's volume, in the DFT code (2 atoms): 3 s on 8 vCPUs (AMD EPYC).", "LDA single points on r²SCAN's structures, in the DFT code, 2 runs (92 atoms): 158 to 288 s each on 16 vCPUs (Intel Xeon).", "TASK single points on r²SCAN's structures, in the DFT code, 2 runs (92 atoms): 73 to 338 s each on 16 vCPUs (AMD EPYC, AMD EPYC 9755)."]}